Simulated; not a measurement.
{"formula": "BeO", "space_group": "P6_3mc", "property": "relaxed structure and ground state", "method": {"name": "HSEsol", "program": "dft", "in_general": "The crystal is relaxed with density functional theory in a plane-wave PAW code, using HSEsol, a hybrid of PBEsol with a quarter of exact exchange at short range, with spin. DFT starts from a learned potential's guess (PET-MAD or PET-OMat) where that lies near the starting structure, and from the starting structure too where the guess goes far. A few collinear magnetic orders are tried wherever a moment survives, and the relaxation keeps the starting symmetry unless such an order lowers it. All this is at 0 K, for perfectly ordered crystals, without zero-point energy, spin–orbit coupling, a Hubbard U or long-range dispersion forces. Here r²SCAN relaxes each crystal first and searches its magnetic orders. HSEsol then relaxes it again on a coarser k-mesh, and its energy is corrected to the usual mesh by the change that r²SCAN shows between the two. In HSE06, where we tested it, that leaves an error of about 2 meV per atom in an insulator, and up to 20 in a metal. Where both functionals give a crystal no moments and a gap of over 0.15 eV, and r²SCAN shows that the coarser mesh displaces its structure, that is corrected in the same way.", "caveats": ["HSEsol keeps HSE06's screening length, which HSE06's authors chose partly by its agreement with 13 solids' measured band gaps, and this crystal may have been among them."]}, "values": {"volume_Å3_per_atom": 6.71, "density_g_per_cm3": 3.09, "formation_energy_eV_per_atom": -2.949, "band_gap_eV": 9.68, "least_direct_gap_eV": 9.68, "magnetic_order": "none"}, "structure": {"cell": {"a": 2.673, "c": 4.338}, "sites": [["Be", "2b", "1/3", "2/3", 0], ["O", "2b", "1/3", "2/3", 0.3779]], "relaxed_in": "HSEsol", "starting_structure": "a measured one from the Crystallography Open Database", "before_relaxation": {"space_group": "P6_3mc", "cell": {"a": 2.698, "c": 4.38}, "sites": [["Be", "2b", "1/3", "2/3", 0], ["O", "2b", "1/3", "2/3", 0.378]]}}, "measured": ["Measured at an unlisted temperature: a = 2.698 Å and c = 4.380 Å (Wyckoff, Crystal Structures, volume 1, 1963; COD 9008861). The relaxed volume is 2.8% smaller. In the measured cell, the relaxed fractional coordinates put every atom within 0.01 Å of its measured place."], "notes_on_the_results": {"notes": ["Relaxed BeO: space group P6_3mc, 4 atoms in the primitive cell, 6.71 Å³ per atom, 3.09 g/cm³", "Neighbours: Be has 4 O (3 at 1.63 and 1 at 1.64 Å) [BeO₄ tetrahedron]. O has 4 Be (3 at 1.63 and 1 at 1.64 Å). The shortest Be–Be distance is 2.66 Å.", "Formation energy: −2.949 eV per atom, from hcp Be (space group P6_3/mmc) and O₂ molecules.", "Magnetism: no moments.", "r²SCAN had relaxed the crystal to 6.85 Å³ per atom.", "Band gap (HSEsol): 9.68 eV, direct, at Γ. On this structure r²SCAN's gap is 8.77 eV, and direct."]}, "run_times": {"this_calculation": ["r²SCAN single point, 4 runs (4 atoms): from 1 s (144 k-points) to 5 s (486 k-points, spin-polarised) on 4 vCPUs (Intel Xeon), summing to 11 s.", "r²SCAN relaxation (4 atoms, 486 k-points, 5 steps): 2 s on 4 vCPUs (AMD EPYC 9R45).", "HSEsol relaxation (4 atoms, 144 k-points, 4 steps): 18 s on 16 vCPUs (Intel Xeon).", "r²SCAN single point with band energies, 2 runs (4 atoms, 486 k-points): 1 s (bands at 3 k-points) and 2 s (bands at 174 k-points) on 4 vCPUs (Intel Xeon).", "HSEsol single point (4 atoms, 245 k-points): 3 s on 16 vCPUs (Intel Xeon).", "Together these used 6.7 vCPU-minutes."]}}